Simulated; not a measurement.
{"formula": "WSe2", "space_group": "P6_3/mmc", "property": "relaxed structure and ground state", "method": {"name": "PBE+U (U = 6.2 eV on W)", "program": "dft", "in_general": "The crystal is relaxed with density functional theory in a plane-wave PAW code, using PBE+U, with spin. That is PBE, a GGA functional, with Dudarev's U of 2.4 eV on V, 2.8 eV on Cr, 3.9 eV on Mn, 3.5 eV on Fe, 3.32 eV on Co, 6.2 eV on Ni, 4.38 eV on Mo and 6.2 eV on W. DFT starts from a learned potential's guess (PET-MAD or PET-OMat) where that lies near the starting structure, and from the starting structure too where the guess goes far. A few collinear magnetic orders are tried wherever a moment survives, and the relaxation keeps the starting symmetry unless such an order, or an order of the orbitals, lowers it. All this is at 0 K, for perfectly ordered crystals, without zero-point energy, spin–orbit coupling or long-range dispersion forces. Each U acts on the metal's d orbitals, made orthogonal to its neighbours' orbitals. The values are those that Wang et al. use (2021, Sci. Rep. 11, 15496), but we refitted V's, Cr's and Fe's to measured enthalpies, since theirs act on other orbitals and are too strong on these. With a U the d electrons can settle in several states, so the DFT code searches for the lowest within the cell. Where its orbitals have less symmetry than the crystal, the atoms are free to follow."}, "caution": "Some of these results are doubtful; see the notes after them.", "structure": {"cell": {"a": 3.337, "c": 15.137}, "sites": [["W", "2c", "1/3", "2/3", 0.25], ["Se", "4f", "1/3", "2/3", 0.6395]], "relaxed_in": "PBE+U (U = 6.2 eV on W)", "starting_structure": "a measured one from the Crystallography Open Database", "before_relaxation": {"space_group": "P6_3/mmc", "cell": {"a": 3.282, "c": 12.96}, "sites": [["W", "2c", "1/3", "2/3", 0.25], ["Se", "4f", "1/3", "2/3", 0.6211]]}}, "values": {"volume_Å3_per_atom": 24.33, "density_g_per_cm3": 7.78, "band_gap_eV": 0.78, "least_direct_gap_eV": 0.78, "magnetic_order": "none"}, "measured": ["Measured at an unlisted temperature: a = 3.282 Å and c = 12.960 Å (Schutte et al., Journal of Solid State Chemistry, 1987; COD 9012193). The relaxed volume is 20.8% larger. In the measured cell, the relaxed fractional coordinates put every atom within 0.24 Å of its measured place."], "notes_on_the_results": {"notes": ["Relaxed WSe₂: space group P6_3/mmc, 6 atoms in the primitive cell, 24.33 Å³ per atom, 7.78 g/cm³", "Neighbours: W has 6 Se at 2.55 Å and 6 W at 3.34 Å [WSe₆ trigonal prism]. Se has 3 W at 2.55 Å.", "The strongest bonds, judged by their lengths, form layers, and the shortest contact between those is Se–Se at 4.64 Å.", "Formation energy: not given, since in PBE+U it is measured from an energy of W fitted to oxides and halides, which may not hold here. In our tests in r²SCAN+U such fitted energies put FeS₂, MoS₂, VN, WC and NiAl 0.3 to 0.6 eV per atom above their measured enthalpies.", "Energy above competing phases: not given, for the same reason.", "Magnetism: no moments survive from a start with parallel spins.", "Occupations of the d shells' natural orbitals, out of 1 for each spin, with U = 6.2 eV on W: W, 0.64, 0.48 × 2, 0.44 × 2 in both spins.", "Band gap (PBE+U): 0.78 eV, direct, at K."], "on_the_method": {"caveats": ["Formation energy: not given, since in PBE+U it is measured from an energy of W fitted to oxides and halides, which may not hold here. In our tests in r²SCAN+U such fitted energies put FeS₂, MoS₂, VN, WC and NiAl 0.3 to 0.6 eV per atom above their measured enthalpies.", "Its layers, chains or molecules are all but unbound in this functional, so its volume probably depends on where the relaxation stopped."]}}, "run_times": {"this_calculation": ["PBE+U single point, 2 runs (6 atoms): 10 s (98 k-points, spin-polarised) and 18 s (576 k-points) on 4 vCPUs (Intel Xeon).", "PBE+U relaxation, 2 runs (6 atoms, 162 k-points, spin-polarised, 15 steps): 2.6 to 2.9 min each on 4 vCPUs (Intel Xeon).", "PBE+U relaxation, 2 runs (6 atoms): 12 s (162 k-points, 2 steps) and 14 s (363 k-points, 5 steps) on 4 vCPUs (Intel Xeon).", "PBE+U single point with band energies, 2 runs (6 atoms, 363 k-points): 7 s (bands at 3 k-points) and 9 s (bands at 53 k-points) on 4 vCPUs (Intel Xeon).", "Together these used 27 vCPU-minutes."]}}